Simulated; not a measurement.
{"formula": "CdZnSe2", "space_group": "R3m", "property": "point defect", "of": {"defect": "Cd on Zn's site"}, "method": {"name": "DD-RSH-CAM supercell at one k-point, with the atoms held where r²SCAN+rVV10 left them after a search in PBEsol, and corrected for its size", "program": "VASP 6.6.1, with our DFT code for the band gap and the permittivities, and pydefect 0.10.1 for the correction"}, "notes": ["Charges from +2 to −2 were calculated, in a supercell of 48 atoms whose images lie 11.0 Å apart. There, at one mean-value k-point, away from Γ, VASP relaxed 17 defect structures with PBEsol, and then, with r²SCAN+rVV10, the best at each charge that the defect held. A relaxation stops, often at its first step in the second functional, once it is predicted to gain under 4 meV more in the first or 8 meV in the second, and that gain is counted. One that runs out of steps may have up to 50 meV left. The size correction (after Kumagai and Oba) uses a static permittivity of 9.6 to 10.0 by axis.", "An electron that might trap itself beside it wasn't sought. Only the nearest neighbours are listed, so longer bonds may be left out.", "The remaining notes are on the crystal's structure and ground state.", "The gap in r²SCAN+rVV10 is typically 20 to 30% too narrow, by our tests."], "values": {"host_band_gap_eV": 2.26, "stable_charges": [0], "transition_levels": []}, "structure": {"cell": {"a": 4.135, "c": 20.51}, "sites": [["Cd", "3a", 0, 0, 0], ["Zn", "3a", 0, 0, 0.4974], ["Se", "3a", 0, 0, 0.1282], ["Se", "3a", 0, 0, 0.6161]], "relaxed_in": "r²SCAN+rVV10", "starting_structure": "a calculated one from the Materials Project"}, "ground_state": {"method": "r²SCAN+rVV10", "program": "our DFT code", "energy_above_hull_meV_per_atom": 27, "magnetic_order": "none"}, "notes_on_the_results": {"notes": ["VASP then ran DD-RSH-CAM on one of the defect's structures and on the perfect cell, with the atoms held. Those are the states that were stable in r²SCAN or might become so, and the hybrid hasn't tested any other charge. The valence-band top is the perfect cell's highest level, moved by r²SCAN's step from its k-point to the true top, and the gap of 2.3 eV is DD-RSH-CAM's by our DFT code. DD-RSH-CAM's share of exact exchange falls from 100% at short range to 15% at long range, which is the inverse of the crystal's electronic permittivity, and is half way between at 0.4 Å.", "The defect is neutral at every Fermi level, with no level found in the gap. No positive state was found to be stable in the gap. No negative state was found to be stable in the gap.", "Counting from the valence-band top, the study from r²SCAN+rVV10's energies, in HSE06's gap of 1.7 eV, has no level in the gap.", "At a charge of 0, it has 4 Se at 2.60 to 2.65 Å, where Zn had 4 Se at 2.43 to 2.50 Å.", "The remaining notes are on the crystal's structure and ground state.", "Another structure of this formula, one built by analogy in space group I-42d, lies 23 meV per atom below the crystal."], "on_the_method": {"known_error": "This sort of defect wasn't checked systematically, but donors' levels deeper than 0.1 eV were 0.4 eV from measured ones on average, and anion vacancies' 0.2 eV."}}, "run_times": {"this_property": ["Our DFT code, r²SCAN DFPT permittivity and Born charges with their ground state (4 atoms, 256 k-points, 864-point k-mesh for the density and further k-points of its own for the field's response): 67 s on 4 vCPUs (AMD EPYC).", "Our DFT code, RPA@r²SCAN dielectric matrix at one q-point with its ground state (4 atoms, 4 k-points, 909 empty bands, 150 eV screening cutoff): 6 s on 16 vCPUs (Intel Xeon).", "Our DFT code, DD-RSH-CAM single point (4 atoms, 196 k-points): 42 s on 16 vCPUs (Intel Xeon).", "Our DFT code, r²SCAN single point, 2 runs (4 atoms): 5 s (108 k-points) and 7 s (392 k-points) on 4 vCPUs (AMD EPYC).", "Our DFT code, r²SCAN single point with band energies, 2 runs (4 atoms, 108 k-points): 4 s (bands at 3 k-points) and 7 s (bands at 68 k-points) on 4 vCPUs (AMD EPYC).", "Our DFT code, HSE06 single point (4 atoms, 196 k-points): 29 s on 16 vCPUs (Intel Xeon).", "Our DFT code, r²SCAN single point with band energies (4 atoms, 196 k-points, bands at 4 k-points): 8 s on 4 vCPUs (Intel Xeon).", "Our DFT code, r²SCAN DFPT Γ-point phonons, permittivity and Born charges with their ground state (4 atoms, 256 k-points, 864-point k-mesh for the density and further k-points of its own for the field's response): 17 s on 16 vCPUs (AMD EPYC).", "pydefect, finite-size charge corrections, 14 runs: 2 to 3 s each on 4 vCPUs (AMD EPYC), summing to 32 s.", "Its runs, timed or not, include those on the perfect crystal, and the semilocal search for the defect's structures."]}}